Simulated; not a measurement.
{"film": "amorphous In–Ga–Zn oxide (In:Ga:Zn = 1:3:2)", "defect": "one H in an oxygen vacancy", "method": "Plane-wave PAW DFT in VASP 6.6.1, with the potentials In_d, Ga_d_GW, Zn, O and H, at 450 eV, in a periodic amorphous cell of about 72 metal atoms, made self-consistent at the one k-point (¼, ¼, ¼). Each run begins with a rough one in PBEsol, which in a charged cell gives a BRMIX warning, as it starts from neutral atoms. Every run is a single point at a structure that r²SCAN relaxed in our DFT code, in a cell that a learned potential had quenched. A defect's structure is a minimum from a search about one site. It needn't be the lowest there, nor its charge the stable one. The cell has one defect for about 100 O, and a uniform background cancels any charge. Its O are matched to the perfect film's by the least movement, which also names any vacant site, and a distance from the defect is from the nearest of that site and its H. r²SCAN and LAK are meta-GGAs, and HSE06 is a screened hybrid. A quadrupole coupling, as NMR sees it, is C_Q = eQV_zz/h, where V_zz is the largest principal value in size of the electric field gradient at the nucleus, with the atoms at rest and no spin. η is that tensor's asymmetry, from 0 to 1, and near 1 the sign of C_Q means little. Q is 2.85783 for ²H, −25.58 for ¹⁷O, 772 for ¹¹⁵In, 107 for ⁷¹Ga and 122 for ⁶⁷Zn, in mb (Pyykkö, Mol. Phys. 116, 1328, 2018), the last good to 8%. The cores are frozen, so their polarisation is left out. The atoms described are any H, any hydroxyl's O, the nearest metal to any H on metal and, where electrons are trapped, the nearby metal or pair of metals whose spheres gain most s electrons in r²SCAN. Beside an H, those must also match the metals that hold the electrons in our DFT code. If that leaves no O or no metal, the most changed one is added, which is that within 4 Å whose 1s level the defect moves most, up or down. In, Ga and Zn count as bonded to O within 2.65, 2.35 and 2.5 Å, and to H within 2.45, 2.2 and 2.25, and H to O within 1.3.", "film's_making": "The film is modelled by 8 cubic, periodic and stoichiometric cells of 168 atoms, with no surface and no hydrogen of their own. A learned potential cooled each from a melt, at 10 K/ps from 1,900 to 700 K, at no pressure. r²SCAN relaxed the cells to zero pressure, though a cube keeps a shear stress of about 1 GPa, and aged them: it put a vacancy (neutral, and +2) or a proton at each O, or a hydride beside each metal atom, relaxed, undid that and relaxed again, and kept any form that was over 0.04 eV lower with no O–O or metal–metal bond. A wider search can still find lower ones. A sputtered or ALD film isn't made so, and its structure may differ.", "known_errors": "Against PySCF's r²SCAN with all electrons in 11 small molecules, the gradients at In, Ga and Zn were on average 10 to 12% too small with the usual potentials, and 2 to 4% with semicore ones, which free the next s and p shells. With either they were about 4% too small at O, and 3% too large at H. In four cells of amorphous InGaZnO₄, semicore potentials raised In's by 10%, Ga's by 9% and Zn's by 4%. No value here is corrected for that. In five defects' cells with the usual potentials, a cutoff of 600 eV or four k-points moved an element's in r²SCAN by under 1% on average. No larger cell was tried, and no second code has repeated a film.", "lab_check": "Against seven measured couplings of Zn, Ga and O in crystalline oxides and hydroxides, r²SCAN's median miss was 20%, which misses our bar of 15%, LAK's 20% and HSE06's 18%. r²SCAN's were 20 to 26% too small at three Ga, 43% at the one Zn, and up to 17% too large at three O. With semicore potentials, which we tried afterwards, its median miss was 18%. We found none at In or H, or in a film.", "series": "Quadrupole couplings: single H atoms in oxygen vacancies in amorphous In–Ga–Zn oxide (In:Ga:Zn = 1:3:2)", "cell": {"name": "cell 2, site 167", "atoms_with_no_defect": "In12 Ga36 Zn24 O96", "side_Å": 12.81, "film's_density_g/cm³": 5.48}, "charge": "+1", "hydrogen_is": "H on metal", "metals_about_the_vacant_site_in_the_perfect_film": "InGaZn", "atoms_within_4_Å_of_the_defect_or_described_below,_by_their_numbers_in_this_cell,_xyz_in_Å": "the vacant site: -0.30 0.11 0.03; H 167: 0.00 0.00 0.00; Zn 64: -0.06 -1.57 -0.54; In 4: 1.42 1.00 1.12; Ga 40: -2.80 1.02 -0.01; O 152: -1.68 2.29 0.80; O 96: 1.43 -2.31 0.45; O 132: 0.11 0.77 2.76; O 145: 2.23 1.80 -0.60; O 162: -3.12 -0.81 0.28; O 101: -2.69 0.94 -1.83; O 148: 0.28 -2.00 -2.54; Zn 52: -0.23 -1.17 3.02; O 128: 3.05 -0.41 1.65; O 137: -1.58 -2.33 2.21; O 86: -1.26 -3.20 -0.73; Ga 28: 3.13 -1.69 0.06; Zn 66: -1.13 2.46 2.71; Ga 33: -3.13 -1.38 2.05; O 158: 3.42 -0.72 -1.51; O 117: -2.88 0.23 2.85; O 111: 0.84 3.73 0.71; Ga 18: -1.03 3.99 0.32", "nuclei": [{"nucleus": "²H of atom 167", "is": "an H on metal", "neighbours_(and_how_many_O_each_metal_has)": "Zn at 1.66 Å (3 O), In at 2.07 Å (4 O); nearest O at 2.76 and 2.86 Å", "C_Q_MHz": {"r²SCAN": 0.055, "LAK": 0.057, "HSE06": 0.057}, "η": {"r²SCAN": 0.27, "LAK": 0.27, "HSE06": 0.27}}, {"nucleus": "¹⁷O of atom 162", "is": "the most changed O within 4 Å", "neighbours_(and_how_many_O_each_metal_has)": "Ga at 1.86 Å (4 O), Ga at 1.88 Å (4 O), Ga at 1.88 Å (4 O)", "from_the_defect_Å": 2.98, "in_the_perfect_film": "Ga at 1.85 Å (4 O), Ga at 1.86 Å (4 O), Ga at 1.93 Å (4 O)", "moved_from_there_Å": 0.04, "in_the_perfect_film_in_r²SCAN": {"C_Q_MHz": 6.19, "η": 0.17}, "C_Q_MHz": {"r²SCAN": 5.58, "LAK": 5.26, "HSE06": 5.77}, "η": {"r²SCAN": 0.23, "LAK": 0.25, "HSE06": 0.22}}, {"nucleus": "⁶⁷Zn of atom 64", "is": "the nearest metal to an H on metal", "neighbours": "O at 1.94, 2.04 and 2.07 Å; H at 1.66 Å; nearest metal Ga at 2.83 Å", "from_the_defect_Å": 1.66, "in_the_perfect_film": "O at 1.89, 1.93, 2.01 and 2.07 Å; nearest metal Ga at 2.79 Å", "moved_from_there_Å": 0.1, "in_the_perfect_film_in_r²SCAN": {"C_Q_MHz": 21.8, "η": 0.64}, "C_Q_MHz": {"r²SCAN": 20.4, "LAK": 20.7, "HSE06": 21.1}, "η": {"r²SCAN": 0.3, "LAK": 0.32, "HSE06": 0.32}}], "other_atoms_within_4_Å": {"columns": "the atom (and its neighbours), its distance from the defect in Å, C_Q in MHz in the perfect film in r²SCAN, the same here in r²SCAN, LAK and HSE06, and η here in r²SCAN", "rows": ["In 4 (4 O and 1 H, was 5 O) 2.07 331 -272 -271 -288 0.99", "Ga 40 (4 O) 2.66 15.8 18.7 18.8 19.4 0.59", "O 152 (Ga2Zn) 2.69 5.60 5.95 5.64 6.07 0.86", "O 96 (GaZn2) 2.76 4.13 4.03 3.85 4.15 0.87", "O 132 (In2Zn2) 2.83 2.64 3.14 2.98 3.20 0.27", "O 145 (InGa2) 2.93 4.91 4.90 4.48 5.14 0.46", "O 101 (Ga2Zn) 3.15 5.96 5.55 5.11 5.75 0.53", "O 148 (Ga2Zn) 3.24 4.64 4.79 4.47 5.00 0.57", "Zn 52 (4 O) 3.25 15.7 15.1 15.6 15.5 0.07", "O 128 (In2GaZn) 3.49 -3.17 -3.09 -2.97 -3.14 0.59", "O 137 (Ga2Zn) 3.51 5.08 5.17 4.91 5.29 0.39", "O 86 (Ga2Zn) 3.52 4.92 5.05 4.78 5.22 0.47", "Ga 28 (4 O) 3.56 23.2 24.4 24.7 25.2 0.72", "Zn 66 (4 O) 3.66 17.0 18.8 19.2 19.0 0.44", "Ga 33 (4 O) 3.78 -7.8 -9.6 -9.6 -10.0 0.57", "O 158 (InGa2) 3.81 6.08 6.04 5.60 6.29 0.63", "O 117 (In2Ga) 3.83 3.65 3.83 3.59 4.00 0.46", "O 111 (Ga2Zn) 3.85 3.82 3.99 3.78 4.10 0.67", "Ga 18 (4 O) 3.96 -19.6 -21.7 -21.9 -22.8 0.59"]}, "run_times": ["r²SCAN ground state, with core levels and field gradients, in VASP, 2 runs (168 atoms): 660 to 732 s each on 16 vCPUs (AMD EPYC).", "LAK ground state, with core levels and field gradients, in VASP (168 atoms): 773 s on 16 vCPUs (Intel Xeon).", "HSE06 ground state, with core levels and field gradients, in VASP (168 atoms): 2,792 s on 16 vCPUs (AMD EPYC)."]}